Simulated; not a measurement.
{"material": "amorphous Hf₀.₆Sc₀.₄O₁.₈ on Ge", "family": "amorphous insulators on silicon, germanium and other cubic channels", "design": {"channel": "Ge", "host": "Hf", "guest": "Sc", "share": 0.4, "nitrogen": 0}, "what": "band alignment of amorphous Hf₀.₆Sc₀.₄O₁.₈ and Ge(001), as the mean of 10 stacks", "method": "A stack is periodic, with two abrupt interfaces on Ge(001), and has no native oxide, interlayer, hydrogen or fixed charge. The insulator has just enough extra anions to take the electrons of the faces' cut bonds. The insulator was melted and quenched between the faces by the learned potential PET-MAD, with every mass set to 25 u, under restraints that keep the channel whole, its back bonds free of anions, the anions apart and the film unpolarised. Then r²SCAN relaxed it for up to about eight steps at one k-point, with the channel's inner planes held, and lined up the two sides by the potentials at their atoms. The insulator's edges are medians over 6 cells of the glass alone, which PET-MAD quenched and r²SCAN relaxed. They are from PBE0 with 1/ε∞ of exact exchange, in one snapshot of PET-MAD's zero-point and 300 K vibrations. The channel's edges are HSE06's at r²SCAN's lattice, with the valence edge raised as spin–orbit coupling raises r²SCAN's. The code is our DFT code, but for the channel's lattice and spin–orbit shift and the glass's ε∞, which are VASP's. The optical permittivity is from r²SCAN in VASP.", "check_against_measurements": {"summary": "This method failed its check, against internal photoemission from one group on 12 channels and photoemission from seven groups on silicon. Between channels, a change in the insulator's conduction edge over the channel's valence edge was 0.68 eV off (root mean square), where 0.5 was allowed and predicting no change gives 0.70. A change of insulator was 0.69 eV off for electrons, against 0.64, and 0.87 for holes, against 0.92. Without silica, both were about twice as far off as predicting no change. Against internal photoemission, the conduction edges of insulators other than silica lay 0.5 eV too low on silicon, on average, and 0.5 eV too high on germanium. Barriers for holes were 0.7 eV too high on average, and Al₂O₃'s and HfO₂'s on silicon 0.9 to 2.3 eV too high. Nine of the alloy channels weren't compared, SiGe among them. The channel's gap, which the barrier for electrons subtracts, is unchecked, as are the density, the permittivity and the bonds.", "properties": {}}, "caveats": ["The potential feels no long-range field, and it sets where the ions near the interface end up, and so the interface's dipole. Melting eight pairs again in r²SCAN moved their mean barriers by up to 0.7 eV, and the standard errors leave that out.", "A stack has a gap if r²SCAN gives it over 0.3 eV at its one k-point. The others are averaged in, and the mean is unsound if they are the majority.", "By our own rule, a cell is partly crystallised if its cations' strongest Bragg peak is over half a perfect crystal's. Glassy ones have 0.15 to 0.4 of it, and some lie between.", "The hybrid's gaps of these glasses can miss those of real films by about 2 eV either way. Silica's is 9.9 eV against a measured 8.9 (Afanas'ev and Stesmans, 2000)."], "against_photoemission": "This very pair wasn't compared. In the check's HfO₂ on Ge, the insulator's conduction edge over the channel's valence edge is 0.52 eV above one group's measured value, and the barrier for holes is within 0.1 eV of what follows from that group's gap of the insulator. This design may miss by another amount.", "percent_of_stacks_with_a_gap": 90.0, "channel_gap_ev": 0.618, "values": {"electron_barrier_ev": 2.733, "hole_barrier_ev": 2.723, "insulator_gap_ev": 6.074, "density_g_cm3": 7.008, "optical_permittivity": 4.088}, "standard_errors_of_sampling": {"electron_barrier_ev": 0.118, "hole_barrier_ev": 0.123, "insulator_gap_ev": 0.075, "density_g_cm3": 0.077, "optical_permittivity": 0.038}, "standard_deviation_between_stacks_ev": 0.352, "with_the_glass_edges_from": {"r2scan": {"electron_barrier_ev": 2.052, "hole_barrier_ev": 1.787}, "hse06": {"electron_barrier_ev": 2.542, "hole_barrier_ev": 2.48}, "dielectric_dependent_pbe0_at_rest": {"electron_barrier_ev": 2.886, "hole_barrier_ev": 2.823}}, "partly_crystallised_but_counted_with_the_rest": {"stacks": "0 of 10", "cells_of_the_glass": "0 of 6"}, "definitions": "The barrier for holes is the channel's valence edge less the insulator's, and that for electrons is the insulator's conduction edge less the channel's. By our own rule, the glass's valence edge passes over one filled level for every 20 anions, which in oxides usually puts it 0.2 to 0.7 eV under the highest, and with nitrogen can put it further. Its conduction edge passes over up to as many empty levels that are spread over fewer than ten atoms.", "run_times": ["r²SCAN and HSE06 on the channel's crystal in our DFT code (8 atoms): 44 s on 16 vCPUs (Intel Xeon).", "melt, quench and vibrations of the glass with PET-MAD, 6 runs (98 atoms): 1,134 to 1,281 s each on 4 vCPUs (Intel Xeon).", "r²SCAN relaxation of the glass in our DFT code, 6 runs (98 atoms): 154 to 332 s each on 16 vCPUs (AMD EPYC, Intel Xeon).", "levels of the glass in our DFT code, once with HSE06 and twice with dielectric-dependent PBE0, 6 runs (98 atoms): 350 to 711 s each on 16 vCPUs (AMD EPYC, Intel Xeon).", "melt and quench of the insulator on the channel with PET-MAD, 10 runs (230 atoms): 973 to 1,618 s each on 16 vCPUs (AMD EPYC).", "r²SCAN relaxation of the stack in our DFT code, 10 runs (230 atoms): 414 to 896 s each on 16 vCPUs (AMD EPYC, Intel Xeon)."]}